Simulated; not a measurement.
{"film": "Ru", "face": "Ru(10-11)", "precursor": "Ru(acac)3", "co_reactants": ["Al(CH3)3"], "abbreviations": {"Hacac": "acetylacetone (enol), C5H8O2", "acac": "acetylacetonate, C5H7O2"}, "about": "A calculated cycle of thermal atomic layer deposition (ALD), in growth on one face of the film itself, so it says nothing of nucleation on another material. Its values are calculated, and use a measurement only where they say so. The precursor and the process may never have been tried, and volatility wasn't calculated. * marks an adsorbed species, (g) a gas and (s) a solid. Formulas show which atoms are joined, and no multiple bonds.", "caveat": "In rev-vdW-DF2's tests of this slab with Cl, CO and an adatom, a finer k-mesh than the energies' moved an energy of adsorption by up to 0.02 eV (1.0%), a wider cell (where the site was the same) by 0.008 eV (0.4%), and more held layers by 0.09 eV (4.8%), where the percentages are of those energies' mean size.", "series": ["Thermal ALD on Ru(10-11) with Al(CH3)3, in which the metal's precursor changes", "Thermal ALD on Ru(10-11) from Ru(acac)3, in which the co-reactant changes", "Thermal ALD from Ru(acac)3 and Al(CH3)3, in which the film or its face changes"], "conditions": "Ru(acac)3 at 10 Pa for 2 s, then Al(CH3)3 at 100 Pa for 10 s, each followed by 5 s in vacuum. Single Al(CH3)3 units are in equilibrium with larger molecules, which are taken to land as such units with no barrier.", "method": {"slab": "The slab was cut from the crystal at rev-vdW-DF2's lattice (a = 2.711, c = 4.276 Å), and is 6.5 Å thick, with its lowest 50% of atoms held. In rev-vdW-DF2 its surface energy is 10% above that of the lowest face that was tried, (0001).", "dft": "Plane-wave PAW DFT in our DFT code. Each adsorbed fragment and each step was calculated alone on a slab about 11 to 14 Å wide. Learned potentials proposed poses and paths, and rev-vdW-DF2 gave the structures and the adsorbates' harmonic vibrations. r²SCAN+rVV10, optB88-vdW and RPBE are single points on those. optB88-vdW is close kin to rev-vdW-DF2, so their agreement shows little. RPBE has no dispersion, and can leave a molecule unbound on those structures, which acts as a false barrier to its landing, so its kinetics means little for bulky precursors.", "network": "The steps were listed by rule: the loss of each ligand, the scissions of small fragments, chosen transfers of H and of ligands, and the ways to volatile products. A step outside that list may be faster. A metal complex or silane that any of our cycles doses is taken only in the pose in which it lands, even where a step makes it on the face. Some have a form that is lower by 0.2 to about 2 eV, so such a step can be far too slow. A larger ligand breaks down only by the one or two routes that a rough search with the learned potential PET-MAD found easiest, and takes H in one order. That choice matters: for one Ru precursor, adding other cycles' carbon fragments cut the growth 7 to 600 times, and the precursor's own deposition thousands of times. The co-reactant by itself runs on all this cycle's steps, which depend on the precursor's ligands, so its own deposit, and whether growth counts as self-limited, can differ greatly between cycles on one face.", "rates": "Harmonic transition-state theory, on the adsorbates' own modes less a saddle's lowest, with those under 50 cm⁻¹ raised to that, and ideal gases with their full entropy. There's no tunnelling, and equivalent paths count once. Diffusion and a molecule's landing in its adsorbed state are assumed to have no barrier. An atom joins or leaves a solid, with no barrier, as a bare adatom. On a flat face a lone one usually lies well above the solid, so the last ligand may leave more easily at a real step or island. A metal atom can also do so with one of the face's O, as at a kink, and in a further run with one halogen. Either can give etching, which may or may not be real. Where DFT's layers of a compound film's own elements, or of Al or Zn, gather into islands, atoms also pass straight between those and the solids, which can speed etching as well as growth, though a step's values are a lone adatom's. Other atoms first have to leave theirs.", "simulation": "Our own mean-field rate equations, with 15 sites a nm² and nothing fitted to measurements, ran from the clean face for up to 100 cycles. Residues can go on building up for thousands, so even a growth that isn't marked as still changing may later fall, or stop. By-products never return, one with a metal, Si or B but no C or H leaves no faster than its vapour pressure in that functional allows (where it isn't also a reactant, and the calculated solids and 100 Pa of O2 can make it up; RPBE's is often many powers of ten above the others', and can give false etching), and the face keeps its structure. In a cycle, residues stay on top and block the face, and a solid that their chemical potentials favour is only noted. The precursor was also run by itself, on the steps that all its cycles on this face share, and once more with its metal's carbides, nitrides, oxides and phosphides free to grow and one atomic layer of the film within reach. Any carbon of its own can also become graphite, with no barrier, in a third such run, and in no other. In those three its own O, and its N except on a nitride, are crowded as its other fragments are. No other solid has a surface of its own, so the model can miss the growth of an oxide that ends a real window. The cycles ended sooner only where they repeated exactly, or were very slow to integrate. Any others are marked as still changing if their deposit varied by over 5% plus 0.005 atoms a nm² in the last 30, unless they swing. A swing's mean can depend on the time steps. Bare foreign adatoms that are under 1e-20 a site name no solid, unless the face also holds islands of them, or bare carbon chains.", "crowding": "A fragment's binding weakens as in DFT's layers of it, or of one with the same two or more atoms other than H, and steeply beyond the densest, which a small cell can make too sharp for a large ligand. Any other, and NH3, is raised by the layer's spreading pressure times its van der Waals footprint, and if it's volatile by at most its binding. Any attraction in DFT's layers is left out, unless single atoms gather into islands. A gas with a calculated vapour pressure counts as volatile above 1e-4 Pa, a sharp switch that can itself start or stop the growth. Only this cycle's own layers lend their curves, so another cycle on this face may crowd the same fragment differently. A molecule that may lie on top of the layer takes almost no room, so one that evaporates slowly can pile up past a layer. A metal complex's saddle is raised as its reactants are, and any other by the mean of its two sides. There are no hydrogen bonds between unlike species, so NH3 and H2O are hindered too much. In 5678 of our rev-vdW-DF2 calculations of a fragment or a saddle in a layer of another, made after this rule was chosen, the mean rise was 0.52 eV, and 0.80 eV by this rule, whose mean error was 0.50 eV (77% of the rises' mean size). 40% of those layers were of O, CO, Cl or F, and 75% on pure metals. A full layer can jam, since a step's products need their whole size in it, which can give a false lack of growth. Growth can be very sensitive to those sizes: making one residue 7% smaller cut one cycle's a hundredfold, and giving fragments that differ only in H their own sizes, in place of one, moved some onsets by over 200 K, in several functionals alike. The model also assumes that H crowds only H, that bare metal atoms crowd only each other, that a co-reactant's own O, N, halogen, Si, B, Al or Zn species crowd only each other (but for O beside a halide or oxide precursor), and that all the rest crowd each other. In DFT's layers those groups do crowd each other. The assumption stands in for a real layer's defects and for reactions on top of it, so the groups' amounts can add up to more than a real face holds. One further run has a single group. Where a layer was calculated in two cells, and its lone fragment binds more strongly in the wider one than in the narrower, that gain is left out, as is any smaller repulsion."}, "checks_against_measurements": ["This model missed our pass mark against published processes (70% of each outcome right, and temperatures within 50 K, better than guessing their median and 75% in order). So did an earlier version, whose cases guided its changes. It ran at its own doses, on flat faces, and is fitted to no case, but wasn't built blind to any. Growth counted, self-limited or not, at any temperature that the paper tried, unless one foreign solid stayed favoured. The figures are rev-vdW-DF2's. Its new cases are too few for a pass. Of 6 processes that grew the metal, it grew it in 3, but all of those are just old cases with one more dose. In 6 that grew an oxide or a nitride, it grew no metal, but nothing else either. For 7 precursors, its temperatures of decomposition were a mean 219 K from the published ones (42% of the absolute temperature; +162 K with its sign), or 120 K (23%; +40 K) if their carbon can become graphite, against 85 K for guessing their median. Many of the published ones are only upper bounds, and one is disputed. On the old cases, which are no test of the changes, it grew the metal in 19 of the 24 that did (RPBE in 4, and rev-vdW-DF2 in 2 if every adsorbate crowds every other), and wrongly in 3 of the 11 that didn't. It was off by 78 K (16%; +58 K) in 18 lowest reported temperatures of growth, against 47 K for guessing, and by 267 K (50%; +255 K) in 8 of decomposition, or 126 K (24%; +37 K) with graphite, against 86 K. Temperatures outside 50 to 650 °C count as those ends, and without graphite 9 of the 15 precursors didn't decompose below 650 °C. Most of the processes that grew the metal burn the ligands of Ru, Rh or Ir, and none confirms the model's growth from a chloride, or of a silicide or an aluminide.", "The model also missed our pass mark on published processes for Co, Cu, Ni, Pt, W and four nitrides, with no silicide or aluminide among them. They were listed beforehand, but the model was then changed after runs on closely related cycles, and a few weren't calculated. In rev-vdW-DF2 it grew the metal in 13 of 15 that did (7 if every adsorbate crowds every other, and 4 in RPBE), though two of those were only a Cu precursor's own decomposition. The count stayed at 13 until more of nitrogen's steps were added, which made it 14, but that came after these results had been seen, so the gain is no test. It grew the metal in just 2 of 12 more that had been set aside as poorer tests. It grew a conducting nitride in 2 of 10 that did, and only from 450 °C. Of 28 that gave an oxide, another nitride or nothing, it wrongly grew the conductor in 11 (4 with that crowding), and nothing in 14. With O₂ or O₃ as the only co-reactant, all 12 processes of Co, Cu, Ni and W really gave oxides, but it gave the metal in 7. It was off by a mean 122 K (23% of the absolute temperature; +89 K with its sign) in 11 lowest reported temperatures of growth, most of all on the nitrides, against 79 K for guessing their median. In 11 temperatures of decomposition, many only bounds and none on Cu or Ni, it was off by 264 K (51%; +264 K), or 135 K (26%; +84 K) with graphite, against 66 K. Those figures count as 650 °C the 2 that didn't grow below that, and the 7 that didn't decompose (1 with graphite).", "Against the tabulated enthalpies of 26 whole reactions of 12 precursors (halides, carbonyls and RuO₄), for each molecule of precursor, the mean absolute error was 1.57 eV (47% of the mean size) in rev-vdW-DF2, 1.59 (47%) in r²SCAN+rVV10, 1.94 (57%) in optB88-vdW and 1.76 (52%) in RPBE. Every one was too far uphill in every method, so the methods' spread doesn't show this error. VASP repeated three of them in all but RPBE, and was a further 0.05 to 0.36 eV uphill (2% to 13% of the error). In rev-vdW-DF2, 93 differences between them of over 0.3 eV (5.1 on average) were 15% off, and 95% had the right sign. So rev-vdW-DF2 missed our pass mark (0.5 eV and 15%). For 3 that burn two precursors' ligands, the mean absolute error was 5.53 eV (8.9% of the mean size) in rev-vdW-DF2, 4.46 (7.1%) in r²SCAN+rVV10, 5.67 (9.1%) in optB88-vdW and 4.88 (7.8%) in RPBE. So rev-vdW-DF2 missed our pass mark (the same).", "Against 15 barriers of small molecules on Ru, Rh, Ir and NiAl, derived from measurements (three are those of functionals that match molecular beams, one of them RPBE), the mean absolute error was 0.41 eV (46% of the mean size) in rev-vdW-DF2, 0.50 (55%) in r²SCAN+rVV10, 0.35 (39%) in optB88-vdW and 0.16 (18%) in RPBE. On average rev-vdW-DF2 put the 7 from the gas 0.56 eV (77%) too low, the 5 splittings on the surface 0.29 eV (31%) too low and the 3 recombinations 0.28 eV (22%) too high. In rev-vdW-DF2, 29 differences between them of over 0.2 eV (0.87 on average) were 58% off, and 86% had the right sign. So rev-vdW-DF2 missed our pass mark (0.2 eV and 25%, with differences under 50% off and 85% right in sign). RPBE met it. Trends between faces are barely tested. No measured case had a halogen, a precursor or a large ligand, or was on Mo or a silicide.", "Against 9 binding energies of H, O and small molecules on Ru, Rh and Ir, derived from measurements, the mean absolute error was 0.33 eV (29% of the mean size) in rev-vdW-DF2, 0.49 (43%) in r²SCAN+rVV10, 0.33 (29%) in optB88-vdW and 0.29 (25%) in RPBE. In rev-vdW-DF2, all of them were too strong. RPBE's error is mostly that of NH₃ and two alkanes, which it binds too weakly or not at all. In rev-vdW-DF2, 7 differences between them of over 0.2 eV (0.61 on average) were 25% off, and 100% had the right sign. So rev-vdW-DF2 missed our pass mark (0.2 eV and 25%, with differences under 50% off and 85% right in sign). Trends between faces are barely tested. No measured case had a halogen, a precursor or a large ligand, or was on Mo or a compound."], "this_network": {"fragments": 70, "steps": {"with a saddle": 93, "with no saddle on their lowest proposed path": 3, "with an estimated top": 3}, "layers": 13}, "how_steps_are_given": "Each functional's list is the reaction energy and the barrier (electronic, in eV), and log10 of the rate constant per second at 200, 300 and 400 °C. All are for the bare face, and count from reactants that lie apart, so crowding changes them. A rate is the constant times each reactant's coverage, and a landing's is for one site at its dose's pressure. The bonds and the prefactor are rev-vdW-DF2's, and the prefactor goes with the electronic barrier at 300 °C. The lists of fastest steps rank only scissions, chosen transfers and desorption, and not additions or most other reverse steps, which may be faster.", "cycle": {"simulation": "rev-vdW-DF2's at 400 °C", "outcome": "no growth of Ru, with solid C favoured", "route": "A closed route for one unit of film, which doesn't run at any useful rate. It's pieced together from the commonest steps in any of that simulation's cycles, with a preference for taking up a co-reactant and for ordinary by-products.", "net": {"reaction": "Ru(acac)3(g) + 45/16 Al(CH3)3(g) → Ru(s) + 45/16 Al(acac)(CH3)2(g) + 3/8 CHCCHCO(g) + 9/4 CH4(g)", "electronic energy, and free energy at 200, 300 and 400 °C with each gas at 1 bar, in eV": {"rev-vdW-DF2": [-6.35, -7.12, -7.28, -7.44], "r²SCAN+rVV10": [-6.38, -7.16, -7.31, -7.47], "optB88-vdW": [-6.26, -7.04, -7.2, -7.35], "RPBE": [-6.3, -7.07, -7.23, -7.39]}, "agreement": "The functionals agree on the sign at 300 °C, where they differ by up to 0.11 eV, or 2% of its mean size.", "by_other_methods": {"about": "Enthalpy at 298 K, partly from measurement. The gases and the solid's free atoms are in each method, in Gaussians, with rev-vdW-DF2's vibrations. The atoms condense by their elements' measured enthalpies of sublimation (CRC Handbook, 2000), and a compound forms from its elements in rev-vdW-DF2. It has no spin–orbit coupling, whose lowering of a heavy atom would put deposition further downhill. No rate or simulation uses it. Against the tabulated enthalpies of 12 reductions of gaseous halides and oxides by H₂, the mean absolute error was 0.46 eV (20% of the mean size) in ωB97M-V, 0.55 (23%) in ωB97M(2) and 0.35 (15%) in CCSD(T). So ωB97M-V missed our pass mark (0.5 eV and 15%). On the 26 reactions by which the slabs' methods were checked, the mean absolute error was 0.72 eV (21% of the mean size) in ωB97M-V, 0.85 (25%) in ωB97M(2) and 0.32 (9.4%) in CCSD(T). On the 3 that burn ligands, the mean absolute error was 1.68 eV (2.7% of the mean size) in ωB97M-V, 1.68 (2.7%) in ωB97M(2) and 0.32 (2.1%) in CCSD(T) (on the 1 that gave a value). No scored case had Rh or Ir.", "enthalpy_at_25_°C_eV": {"ωB97M-V": -6.88, "ωB97M(2)": -6.44}}}, "doses": [{"dose": "Ru(acac)3", "sum": "Ru(acac)3(g) + 45/8 Al(CH3)* + 9/8 C2* → Ru(s) + 45/16 Al(acac)(CH3)2(g) + 45/16 Al* + 3/8 CHCCHCO(g) + 9/16 CHCC*", "steps": [{"step": "Ru(acac)3(g) → Ru(acac)3*", "rev-vdW-DF2": [-5.55, 0.0, 3.6, 3.6, 3.5], "r²SCAN+rVV10": [-6.45, 0.0, 3.6, 3.6, 3.5], "optB88-vdW": [-5.32, 0.0, 3.6, 3.6, 3.5], "RPBE": [-0.76, 0.0, 1.8, 0.2, -0.9]}, {"step": "Ru(acac)3* → Ru(acac)2* + acac*", "rev-vdW-DF2": [-0.85, 0.5, 7.7, 8.7, 9.4], "r²SCAN+rVV10": [-0.81, 0.67, 5.9, 7.3, 8.2], "optB88-vdW": [-0.61, 0.43, 8.5, 9.3, 9.9], "RPBE": [-0.41, 0.28, 10.1, 10.7, 11.1], "bonds_at_the_saddle": "Ru–O 2.78 Å", "log10_prefactor": 13.1}, {"step": "Ru(acac)2* → Ru(CH3C(O)CHC(CH2)O)(acac)* + H*", "times": "3/16", "rev-vdW-DF2": [-0.72, 0.08, 12.0, 12.0, 12.0], "r²SCAN+rVV10": [-0.94, 0.0, 13.0, 13.1, 13.1], "optB88-vdW": [-0.67, 0.16, 11.2, 11.3, 11.4], "RPBE": [-0.39, 0.41, 8.5, 9.1, 9.5], "bonds_at_the_saddle": "C–H 1.41 Å", "log10_prefactor": 12.7}, {"step": "Ru(CH3C(O)CHC(CH2)O)(acac)* → Ru(acac)* + CH3C(O)CHC(CH2)O*", "times": "3/16", "rev-vdW-DF2": [-0.5, 1.49, 0.1, 2.8, 4.7], "r²SCAN+rVV10": [-0.37, 1.6, -1.1, 1.8, 3.8], "optB88-vdW": [-0.53, 1.46, 0.3, 3.0, 4.9], "RPBE": [-0.89, 1.07, 4.5, 6.4, 7.8], "bonds_at_the_saddle": "Ru–O 2.93 Å", "log10_prefactor": 15.8}, {"step": "Ru(acac)2* → Ru(acac)* + acac*", "times": "13/16", "note": "Its lowest proposed path only rose, with no saddle, so the barrier is a lower bound for that path.", "rev-vdW-DF2": [-0.66, 1.15, 2.0, 4.1, 5.6], "r²SCAN+rVV10": [-0.68, 1.26, 0.7, 3.1, 4.7], "optB88-vdW": [-0.65, 0.97, 3.9, 5.7, 6.9], "RPBE": [-0.77, 0.79, 5.8, 7.2, 8.3], "log10_prefactor": 14.2}, {"step": "Ru(acac)* → Ru* + acac*", "rev-vdW-DF2": [-0.29, 0.65, 5.6, 6.8, 7.6], "r²SCAN+rVV10": [-0.31, 0.68, 5.3, 6.5, 7.4], "optB88-vdW": [-0.17, 0.68, 5.3, 6.5, 7.3], "RPBE": [-0.08, 0.87, 3.3, 4.8, 5.9], "bonds_at_the_saddle": "Ru–O 3.27 Å", "log10_prefactor": 12.5}, {"step": "CH3C(O)CHC(CH2)O* → CH2C(O)CHC(CH2)O* + H*", "times": "3/16", "rev-vdW-DF2": [-0.51, 0.26, 11.1, 11.4, 11.6], "r²SCAN+rVV10": [-0.65, 0.2, 11.8, 12.0, 12.1], "optB88-vdW": [-0.42, 0.36, 10.1, 10.6, 10.9], "RPBE": [-0.29, 0.44, 9.2, 9.8, 10.3], "bonds_at_the_saddle": "C–H 1.43 Å", "log10_prefactor": 13.7}, {"step": "CH2C(O)CHC(CH2)O* → CH2C(O)CHC(CH)O* + H*", "times": "3/16", "rev-vdW-DF2": [0.13, 0.85, 5.8, 7.1, 8.1], "r²SCAN+rVV10": [0.07, 0.87, 5.7, 7.0, 8.0], "optB88-vdW": [0.28, 0.98, 4.5, 6.0, 7.1], "RPBE": [0.34, 1.03, 3.9, 5.5, 6.7], "bonds_at_the_saddle": "C–H 1.60 Å", "log10_prefactor": 14.6}, {"step": "CH2C(O)CHC(CH)O* → CH2C(O)CHC(C)O* + H*", "times": "3/16", "rev-vdW-DF2": [-0.41, 0.46, 9.4, 10.2, 10.7], "r²SCAN+rVV10": [-0.53, 0.46, 9.4, 10.1, 10.6], "optB88-vdW": [-0.31, 0.49, 9.1, 9.9, 10.4], "RPBE": [-0.37, 0.21, 12.1, 12.3, 12.5], "bonds_at_the_saddle": "C–H 1.53 Å", "log10_prefactor": 14.2}, {"step": "CH2C(O)CHC(C)O* → CH2C(CH)O* + CCO*", "times": "3/16", "rev-vdW-DF2": [0.07, 1.1, 3.1, 5.1, 6.5], "r²SCAN+rVV10": [0.18, 1.29, 1.1, 3.4, 5.1], "optB88-vdW": [-0.02, 1.06, 3.5, 5.4, 6.8], "RPBE": [-0.39, 0.83, 6.0, 7.5, 8.6], "bonds_at_the_saddle": "C–C 2.11 Å", "log10_prefactor": 14.8}, {"step": "CH2C(CH)O* → CH2C(C)O* + H*", "times": "3/16", "rev-vdW-DF2": [-0.49, 0.4, 10.2, 10.8, 11.2], "r²SCAN+rVV10": [-0.64, 0.34, 10.8, 11.3, 11.6], "optB88-vdW": [-0.34, 0.51, 9.0, 9.8, 10.3], "RPBE": [-0.38, 0.38, 10.4, 11.0, 11.4], "bonds_at_the_saddle": "C–H 1.48 Å", "log10_prefactor": 14.3}, {"step": "CH2C(C)O* → CCO* + CH2*", "times": "3/16", "rev-vdW-DF2": [-0.26, 0.67, 7.8, 9.0, 9.8], "r²SCAN+rVV10": [-0.2, 0.8, 6.5, 7.8, 8.8], "optB88-vdW": [-0.26, 0.69, 7.6, 8.8, 9.6], "RPBE": [-0.56, 0.44, 10.3, 11.0, 11.5], "bonds_at_the_saddle": "C–C 1.96 Å", "log10_prefactor": 14.9}, {"step": "CCO* → CO* + C*", "times": "3/8", "rev-vdW-DF2": [-0.98, 0.49, 8.1, 8.9, 9.5], "r²SCAN+rVV10": [-1.14, 0.44, 8.6, 9.3, 9.8], "optB88-vdW": [-0.84, 0.61, 6.8, 7.8, 8.6], "RPBE": [-0.78, 0.59, 7.0, 8.0, 8.7], "bonds_at_the_saddle": "C–C 1.67 Å", "log10_prefactor": 13.2}, {"step": "Al(CH3)* → Al* + CH3*", "times": "45/16", "rev-vdW-DF2": [-0.19, 0.6, 5.4, 6.5, 7.2], "r²SCAN+rVV10": [-0.27, 0.61, 5.3, 6.4, 7.1], "optB88-vdW": [-0.03, 0.66, 4.8, 5.9, 6.8], "RPBE": [0.31, 0.92, 2.0, 3.7, 4.8], "bonds_at_the_saddle": "Al–C 2.57 Å", "log10_prefactor": 11.8}, {"step": "Al(CH3)* + CH3* → Al(CH3)2*", "times": "45/16", "rev-vdW-DF2": [0.93, 0.95, 2.6, 4.5, 5.8], "r²SCAN+rVV10": [1.0, 1.04, 1.6, 3.7, 5.1], "optB88-vdW": [0.79, 0.81, 4.1, 5.7, 6.8], "RPBE": [0.74, 0.77, 4.5, 6.1, 7.1], "bonds_at_the_saddle": "Al–C 2.49 Å", "log10_prefactor": 12.8}, {"step": "Al(CH3)2* + acac* → Al(acac)(CH3)2*", "times": "45/16", "note": "Its top isn't a converged saddle, but is held where a learned potential's was.", "rev-vdW-DF2": [-0.58, 1.4, 3.4, 4.9], "r²SCAN+rVV10": [-0.6, 1.2, 0.1, 2.4, 4.0], "optB88-vdW": [-0.69, 0.91, 3.3, 4.9, 6.1], "RPBE": [-0.46, 1.02, 2.1, 4.0, 5.3], "log10_prefactor": 12.9}, {"step": "Al(acac)(CH3)2* → Al(acac)(CH3)2(g)", "times": "45/16", "rev-vdW-DF2": [3.06, 3.06, -11.7, -5.9, -1.9], "r²SCAN+rVV10": [3.6, 3.6, -17.5, -10.7, -6.0], "optB88-vdW": [2.9, 2.9, -10.0, -4.5, -0.8], "RPBE": [0.41, 0.41, 13.0, 13.1, 13.1], "log10_prefactor": 20.9}, {"step": "C2* → 2 C*", "times": "3/16", "rev-vdW-DF2": [-1.58, 0.57, 7.1, 8.2, 8.9], "r²SCAN+rVV10": [-1.73, 0.56, 7.3, 8.3, 9.0], "optB88-vdW": [-1.46, 0.65, 6.3, 7.5, 8.3], "RPBE": [-1.48, 0.63, 6.5, 7.7, 8.5], "bonds_at_the_saddle": "C–C 1.90 Å", "log10_prefactor": 13.2}, {"step": "CH2* → CH* + H*", "times": "3/16", "rev-vdW-DF2": [-0.92, 0.11, 12.5, 12.6, 12.7], "r²SCAN+rVV10": [-1.02, 0.1, 12.6, 12.7, 12.8], "optB88-vdW": [-0.86, 0.16, 12.0, 12.2, 12.3], "RPBE": [-0.84, 0.17, 11.9, 12.1, 12.2], "bonds_at_the_saddle": "C–H 1.45 Å", "log10_prefactor": 13.6}, {"step": "CH* → C* + H*", "times": "3/16", "rev-vdW-DF2": [-0.12, 0.9, 5.1, 6.6, 7.6], "r²SCAN+rVV10": [-0.23, 0.88, 5.3, 6.8, 7.8], "optB88-vdW": [-0.03, 1.01, 4.0, 5.7, 6.8], "RPBE": [-0.03, 0.97, 4.4, 6.0, 7.1], "bonds_at_the_saddle": "C–H 1.47 Å", "log10_prefactor": 14.5}, {"step": "C2* + H* → CHC*", "times": "15/16", "rev-vdW-DF2": [-0.4, 1.03, 2.8, 4.6, 6.0], "r²SCAN+rVV10": [-0.31, 1.13, 1.7, 3.8, 5.3], "optB88-vdW": [-0.47, 1.04, 2.6, 4.5, 5.9], "RPBE": [-0.49, 1.01, 3.0, 4.9, 6.2], "bonds_at_the_saddle": "C–H 1.46 Å", "log10_prefactor": 13.7}, {"step": "CHC* + C* → CHCC*", "times": "15/16", "rev-vdW-DF2": [0.85, 1.76, -5.8, -2.5, -0.2], "r²SCAN+rVV10": [0.99, 1.86, -6.8, -3.3, -0.9], "optB88-vdW": [0.73, 1.76, -5.8, -2.5, -0.2], "RPBE": [0.79, 1.75, -5.6, -2.3, -0.1], "bonds_at_the_saddle": "C–C 1.82 Å", "log10_prefactor": 13.0}, {"step": "CHCC* + CO* → CCCHCO*", "times": "3/8", "rev-vdW-DF2": [0.77, 1.3, -1.7, 0.8, 2.5], "r²SCAN+rVV10": [0.79, 1.4, -2.8, -0.1, 1.8], "optB88-vdW": [0.7, 1.24, -1.0, 1.3, 3.0], "RPBE": [0.86, 1.13, 0.1, 2.3, 3.8], "bonds_at_the_saddle": "C–C 1.58 Å", "log10_prefactor": 12.2}, {"step": "CCCHCO* + H* → CHCCHCO*", "times": "3/8", "rev-vdW-DF2": [-0.17, 0.79, 4.6, 6.1, 7.2], "r²SCAN+rVV10": [-0.13, 0.89, 3.7, 5.3, 6.5], "optB88-vdW": [-0.22, 0.77, 4.9, 6.4, 7.4], "RPBE": [-0.13, 0.79, 4.6, 6.1, 7.2], "bonds_at_the_saddle": "C–H 1.65 Å", "log10_prefactor": 13.1}, {"step": "CHCCHCO* → CHCCHCO(g)", "times": "3/8", "rev-vdW-DF2": [5.24, 5.24, -35.1, -25.4, -18.7], "r²SCAN+rVV10": [5.79, 5.79, -41.0, -30.3, -22.8], "optB88-vdW": [4.97, 4.97, -32.2, -23.1, -16.7], "RPBE": [3.59, 3.59, -17.5, -10.9, -6.3], "log10_prefactor": 20.6}, {"step": "Ru* → Ru(s)", "reaction_energy_eV": {"rev-vdW-DF2": -0.82, "r²SCAN+rVV10": -0.86, "optB88-vdW": -0.75, "RPBE": -0.7}}]}, {"dose": "Al(CH3)3", "sum": "45/16 Al(CH3)3(g) + 45/16 Al* + 9/16 CHCC* → 45/8 Al(CH3)* + 9/4 CH4(g) + 9/8 C2*", "steps": [{"step": "Al(CH3)3(g) → Al(CH3)3*", "times": "45/16", "rev-vdW-DF2": [-2.31, 0.0, 5.0, 4.9, 4.9], "r²SCAN+rVV10": [-2.67, 0.0, 5.0, 4.9, 4.9], "optB88-vdW": [-2.25, 0.0, 5.0, 4.9, 4.9], "RPBE": [0.0, 5.0, 4.9, 4.9]}, {"step": "Al(CH3)3* → Al(CH3)2* + CH3*", "times": "45/16", "note": "Its lowest proposed path had no saddle. Any further barrier is the height of a pose on that path over the lowest one. In DFT further bonds parted beyond its top.", "rev-vdW-DF2": [-0.66, 0.0, 13.0, 13.1, 13.1], "r²SCAN+rVV10": [-0.71, 0.0, 13.0, 13.1, 13.1], "optB88-vdW": [-0.53, 0.0, 13.0, 13.1, 13.1], "RPBE": [-0.53, 0.0, 13.0, 13.1, 13.1], "log10_prefactor": 13.1}, {"step": "Al(CH3)2* → Al(CH3)* + CH3*", "times": "45/16", "rev-vdW-DF2": [-0.93, 0.02, 12.4, 12.5, 12.5], "r²SCAN+rVV10": [-1.0, 0.04, 12.2, 12.3, 12.3], "optB88-vdW": [-0.79, 0.02, 12.4, 12.5, 12.5], "RPBE": [-0.74, 0.03, 12.4, 12.4, 12.4], "bonds_at_the_saddle": "Al–C 2.49 Å", "log10_prefactor": 12.6}, {"step": "CHCC* → CHC* + C*", "times": "9/16", "rev-vdW-DF2": [-0.85, 0.91, 3.7, 5.3, 6.5], "r²SCAN+rVV10": [-0.99, 0.87, 4.2, 5.7, 6.8], "optB88-vdW": [-0.73, 1.04, 2.4, 4.3, 5.6], "RPBE": [-0.79, 0.96, 3.2, 4.9, 6.1], "bonds_at_the_saddle": "C–C 1.82 Å", "log10_prefactor": 13.4}, {"step": "CHC* → C2* + H*", "times": "9/16", "rev-vdW-DF2": [0.4, 1.44, -0.4, 2.0, 3.7], "r²SCAN+rVV10": [0.31, 1.44, -0.4, 2.0, 3.7], "optB88-vdW": [0.47, 1.51, -1.2, 1.3, 3.1], "RPBE": [0.49, 1.49, -1.0, 1.5, 3.3], "bonds_at_the_saddle": "C–H 1.46 Å", "log10_prefactor": 14.6}, {"step": "Al* + CH3* → Al(CH3)*", "times": "45/16", "rev-vdW-DF2": [0.19, 0.8, 4.3, 5.8, 6.9], "r²SCAN+rVV10": [0.27, 0.89, 3.3, 5.0, 6.2], "optB88-vdW": [0.03, 0.7, 5.3, 6.7, 7.7], "RPBE": [-0.31, 0.62, 6.2, 7.4, 8.3], "bonds_at_the_saddle": "Al–C 2.57 Å", "log10_prefactor": 12.8}, {"step": "CH3* → CH2* + H*", "times": "9/16", "rev-vdW-DF2": [-0.28, 0.43, 9.5, 10.1, 10.5], "r²SCAN+rVV10": [-0.34, 0.43, 9.4, 10.0, 10.5], "optB88-vdW": [-0.21, 0.48, 8.9, 9.6, 10.1], "RPBE": [-0.23, 0.47, 9.0, 9.7, 10.2], "bonds_at_the_saddle": "C–H 1.61 Å", "log10_prefactor": 13.8}, {"step": "CH2* → CH* + H*", "times": "9/16", "values": "as above"}, {"step": "CH* → C* + H*", "times": "9/16", "values": "as above"}, {"step": "CH3* + H* → CH4*", "times": "9/4", "rev-vdW-DF2": [0.69, 1.25, 0.4, 2.9, 4.6], "r²SCAN+rVV10": [0.84, 1.42, -1.5, 1.3, 3.3], "optB88-vdW": [0.49, 1.12, 1.7, 4.0, 5.5], "RPBE": [0.28, 1.0, 3.0, 5.0, 6.4], "bonds_at_the_saddle": "C–H 1.54 Å", "log10_prefactor": 13.8}, {"step": "CH4* → CH4(g)", "times": "9/4", "rev-vdW-DF2": [0.18, 0.18, 11.5, 11.6, 11.7], "r²SCAN+rVV10": [0.27, 0.27, 10.5, 10.9, 11.1], "optB88-vdW": [0.21, 0.21, 11.2, 11.4, 11.5], "RPBE": [-0.17, 0.0, 13.0, 13.1, 13.1], "log10_prefactor": 13.2}, {"step": "2 C* → C2*", "times": "9/16", "rev-vdW-DF2": [1.58, 2.15, -9.7, -5.7, -2.9], "r²SCAN+rVV10": [1.73, 2.28, -11.1, -6.9, -3.9], "optB88-vdW": [1.46, 2.12, -9.3, -5.4, -2.7], "RPBE": [1.48, 2.11, -9.3, -5.4, -2.6], "bonds_at_the_saddle": "C–C 1.90 Å", "log10_prefactor": 13.2}]}]}, "competing_reactions": {"fastest_steps_of_each_reactant_and_ligand": {"Ru(acac)3*": [{"step": "Ru(acac)3* → Ru(CH3C(O)CHC(CH2)O)(acac)2* + H*", "rev-vdW-DF2": [-0.68, 0.08, 12.5, 12.6, 12.6], "r²SCAN+rVV10": [-0.75, 0.09, 12.4, 12.5, 12.5], "optB88-vdW": [-0.67, 0.11, 12.2, 12.3, 12.4], "RPBE": [-0.65, 0.13, 12.0, 12.1, 12.2], "bonds_at_the_saddle": "C–H 1.44 Å", "log10_prefactor": 13.3}, {"step": "Ru(acac)3* → Ru(acac)2* + acac*", "values": "as above"}, {"step": "Ru(acac)3* + H* → Ru(acac)2* + Hacac*", "note": "Its top is the highest of several saddles.", "rev-vdW-DF2": [0.02, 1.47, -2.8, 0.0, 2.0], "r²SCAN+rVV10": [0.21, 1.73, -5.6, -2.3, 0.0], "optB88-vdW": [0.17, 1.42, -2.3, 0.4, 2.4], "RPBE": [0.31, 1.39, -2.0, 0.6, 2.5], "bonds_at_the_saddle": "Ru–O 2.03 Å, O–H 1.39 Å", "log10_prefactor": 12.9}, {"step": "Ru(acac)3* → Ru(acac)3(g)", "rev-vdW-DF2": [5.55, 5.55, -36.2, -25.6, -18.3], "r²SCAN+rVV10": [6.45, 6.45, -45.9, -33.6, -25.0], "optB88-vdW": [5.32, 5.32, -33.7, -23.6, -16.5], "RPBE": [0.76, 0.76, 13.0, 13.1, 13.1], "log10_prefactor": 23.1}], "Al(CH3)3*": [{"step": "Al(CH3)3* → Al(CH3)2* + CH3*", "values": "as above"}, {"step": "Al(CH3)3* → Al(CH3)3(g)", "rev-vdW-DF2": [2.31, 2.31, -5.9, -1.7, 1.2], "r²SCAN+rVV10": [2.67, 2.67, -9.7, -4.9, -1.6], "optB88-vdW": [2.25, 2.25, -5.2, -1.2, 1.6], "RPBE": [7.3, 9.1, 10.4], "log10_prefactor": 18.6}], "acac*": [{"step": "acac* → CH3C(O)CHC(CH2)O* + H*", "rev-vdW-DF2": [-0.56, 0.14, 12.3, 12.4, 12.5], "r²SCAN+rVV10": [-0.64, 0.14, 12.3, 12.4, 12.5], "optB88-vdW": [-0.55, 0.17, 11.9, 12.1, 12.3], "RPBE": [-0.52, 0.17, 12.0, 12.2, 12.3], "bonds_at_the_saddle": "C–H 1.50 Å", "log10_prefactor": 13.7}], "CH3*": [{"step": "CH3* → CH2* + H*", "values": "as above"}, {"step": "CH3* → CH3(g)", "rev-vdW-DF2": [2.65, 2.65, -11.1, -6.3, -2.9], "r²SCAN+rVV10": [2.65, 2.65, -11.1, -6.3, -2.9], "optB88-vdW": [2.5, 2.5, -9.4, -4.9, -1.8], "RPBE": [1.96, 1.96, -3.6, -0.1, 2.3], "log10_prefactor": 17.1}]}, "the_precursor_alone": {"about": "One dose and purge of the precursor on the clean face at 400 °C, in rev-vdW-DF2's simulation.", "gases_given_off_less_taken_up_per_nm2": {"H2(g)": 14, "CO(g)": 9.1, "Ru(acac)3(g)": -1.5, "CO2(g)": 0.1}, "left_on_each_nm2": {"CHCC*": 4.1, "C*": 0.94, "C2*": 0.34}, "one_of_its_routes": "Ru(acac)3(g) → Ru(s) + 3 CHCC* + 6 CO(g) + 9 H2(g)", "steps": [{"step": "Ru(acac)3(g) → Ru(acac)3*", "values": "as above"}, {"step": "Ru(acac)3* → Ru(CH3C(O)CHC(CH2)O)(acac)2* + H*", "values": "as above"}, {"step": "Ru(CH3C(O)CHC(CH2)O)(acac)2* → Ru(acac)2* + CH3C(O)CHC(CH2)O*", "rev-vdW-DF2": [-0.72, 1.1, 2.3, 4.3, 5.7], "r²SCAN+rVV10": [-0.7, 1.15, 1.7, 3.9, 5.4], "optB88-vdW": [-0.5, 1.1, 2.3, 4.3, 5.7], "RPBE": [-0.28, 0.94, 4.0, 5.7, 7.0], "bonds_at_the_saddle": "Ru–O 2.45 Å", "log10_prefactor": 14.0}, {"step": "Ru(acac)2* → Ru(CH3C(O)CHC(CH2)O)(acac)* + H*", "values": "as above"}, {"step": "Ru(CH3C(O)CHC(CH2)O)(acac)* → Ru(acac)* + CH3C(O)CHC(CH2)O*", "values": "as above"}, {"step": "Ru(acac)* → Ru(CH3C(O)CHC(CH2)O)* + H*", "rev-vdW-DF2": [-0.56, 0.2, 11.9, 12.1, 12.2], "r²SCAN+rVV10": [-0.67, 0.14, 12.6, 12.7, 12.7], "optB88-vdW": [-0.4, 0.34, 10.5, 10.9, 11.2], "RPBE": [-0.41, 0.31, 10.8, 11.1, 11.4], "bonds_at_the_saddle": "C–H 1.49 Å", "log10_prefactor": 13.9}, {"step": "Ru(CH3C(O)CHC(CH2)O)* → Ru* + CH3C(O)CHC(CH2)O*", "rev-vdW-DF2": [-0.29, 0.74, 5.7, 7.0, 7.9], "r²SCAN+rVV10": [-0.27, 0.74, 5.7, 7.0, 7.9], "optB88-vdW": [-0.32, 0.74, 5.8, 7.1, 8.0], "RPBE": [-0.18, 0.8, 5.1, 6.5, 7.5], "bonds_at_the_saddle": "Ru–O 2.81 Å", "log10_prefactor": 13.5}, {"step": "CH3C(O)CHC(CH2)O* → CH2C(O)CHC(CH2)O* + H*", "times": "3", "values": "as above"}, {"step": "CH2C(O)CHC(CH2)O* → CH2C(O)CHC(CH)O* + H*", "times": "3", "values": "as above"}, {"step": "CH2C(O)CHC(CH)O* → CH2C(O)CHC(C)O* + H*", "times": "3", "values": "as above"}, {"step": "CH2C(O)CHC(C)O* → CH2C(CH)O* + CCO*", "times": "3", "values": "as above"}, {"step": "CH2C(CH)O* → CH2C(C)O* + H*", "times": "3", "values": "as above"}, {"step": "CH2C(C)O* → CCO* + CH2*", "times": "3", "values": "as above"}, {"step": "CCO* → CO* + C*", "times": "6", "values": "as above"}, {"step": "CO* → CO(g)", "times": "6", "rev-vdW-DF2": [2.19, 2.19, -6.9, -2.9, -0.2], "r²SCAN+rVV10": [2.37, 2.37, -8.8, -4.5, -1.5], "optB88-vdW": [2.07, 2.07, -5.6, -1.8, 0.7], "RPBE": [1.63, 1.63, -0.9, 2.0, 4.0], "log10_prefactor": 16.3}, {"step": "CH2* → CH* + H*", "times": "3", "values": "as above"}, {"step": "CH* + C* → CHC*", "times": "3", "rev-vdW-DF2": [1.05, 1.58, -3.8, -0.8, 1.3], "r²SCAN+rVV10": [1.2, 1.72, -5.2, -2.0, 0.2], "optB88-vdW": [0.97, 1.55, -3.5, -0.6, 1.4], "RPBE": [0.96, 1.52, -3.1, -0.3, 1.7], "bonds_at_the_saddle": "C–C 1.92 Å", "log10_prefactor": 13.1}, {"step": "CHC* + C* → CHCC*", "times": "3", "values": "as above"}, {"step": "2 H* → H2*, with no saddle by assumption", "times": "9", "note": "Many starts of H2* fell apart as they relaxed on the learned potential PET-MAD, so the simulation lets it split and rejoin with no saddle, beside any path that has one. DFT didn't test that.", "reaction_energy_eV": {"rev-vdW-DF2": 0.81, "r²SCAN+rVV10": 0.92, "optB88-vdW": 0.74, "RPBE": 0.74}}, {"step": "H2* → H2(g)", "times": "9", "rev-vdW-DF2": [0.53, 0.53, 9.0, 9.9, 10.5], "r²SCAN+rVV10": [0.68, 0.68, 7.4, 8.6, 9.4], "optB88-vdW": [0.47, 0.47, 9.6, 10.4, 10.9], "RPBE": [0.32, 0.32, 11.3, 11.8, 12.1], "log10_prefactor": 14.6}, {"step": "Ru* → Ru(s)", "values": "as above"}]}, "by_thermodynamics": {"about": "Each reactant's most favourable overall reaction by itself or with the film, whatever its rate, among the calculated solids and this network's gases, by rev-vdW-DF2's free energy at 300 °C.", "Ru(acac)3": {"reaction": "Ru(acac)3(g) → Ru(s) + 27/4 C(s) + 3 CO2(g) + 21/4 CH4(g)", "electronic energy, and free energy at 200, 300 and 400 °C with each gas at 1 bar, in eV": {"rev-vdW-DF2": [-4.47, -9.47, -10.4, -11.32], "r²SCAN+rVV10": [-4.12, -9.11, -10.05, -10.97], "optB88-vdW": [-4.3, -9.3, -10.24, -11.15], "RPBE": [-5.27, -10.27, -11.2, -12.12]}, "agreement": "The functionals agree on the sign at 300 °C, where they differ by up to 1.15 eV, or 11% of its mean size."}, "Al(CH3)3": {"reaction": "Ru(s) + Al(CH3)3(g) → RuAl(s) + 3/4 C(s) + 9/4 CH4(g)", "electronic energy, and free energy at 200, 300 and 400 °C with each gas at 1 bar, in eV": {"rev-vdW-DF2": [-2.53, -2.86, -2.93, -2.99], "r²SCAN+rVV10": [-2.71, -3.04, -3.11, -3.17], "optB88-vdW": [-2.4, -2.73, -2.8, -2.86], "RPBE": [-2.41, -2.74, -2.81, -2.88]}, "agreement": "The functionals agree on the sign at 300 °C, where they differ by up to 0.31 eV, or 11% of its mean size."}}, "decomposition_in_the_gas": {"method": "Single points in Gaussian bases in our DFT code, on PBE0-D3(BJ) structures, for the single steps that a search with the learned potential OrbMol-v2 found likeliest. Saddles have transition-state theory's rates, and bonds that break without one a ceiling, from rejoining at every collision. The rates are for 10 Pa of the vapour in 100 Pa of N2, and are forward ones alone, so less is lost where the products rejoin. Surfaces, chains and routes of several steps aren't counted, and can be far faster. Against 5 measured rates of silanes' and aluminium alkyls' eliminations at high pressure, the rates were off by a mean factor of 18.1 in ωB97M-V, 19.8 in PBE0-D3(BJ) and 86.0 in r²SCAN-D4. As free-energy barriers, in ωB97M-V, 8 differences between them of over 0.2 eV (0.68 on average) were 29% off, and 100% had the right sign. So ωB97M-V missed our pass mark (tenfold, with differences under 50% off and 85% right in sign). No transition metal's rate was checked, nor the slowing at low pressure. These rates aren't in the simulation.", "Ru(acac)3": {"fastest_at_400_°C": "Ru(acac)3 → Ru(CH3C(O)CHCO)(acac)2 + CH3", "log10 of a ceiling on the calculated channels' forward rate per second at 200, 300 and 400 °C": {"ωB97M-V": [-11.2, -6.0, -2.2], "PBE0-D3(BJ)": [-10.8, -5.5, -1.7], "r²SCAN-D4": [-7.6, -3.1, 0.1], "ωB97M(2)": [-9.3, -4.5, -1.1]}}, "Al(CH3)3": {"fastest_at_400_°C": "Al(CH3)3 → Al(CH3)2 + CH3", "log10 of a ceiling on the calculated channels' forward rate per second at 200, 300 and 400 °C": {"ωB97M-V": [-21.6, -14.8, -9.9], "PBE0-D3(BJ)": [-18.9, -12.6, -8.1], "r²SCAN-D4": [-17.6, -11.4, -7.1], "ωB97M(2)": [-21.1, -14.3, -9.6], "CCSD(T)": [-20.3, -13.7, -9.0]}}}}, "simulated_growth": {"about": "Simulated every 25 °C. Growth is the metal's atoms a nm² in the last cycle, and counts from 0.15. It's unlimited, as in chemical vapour deposition, if it's over 30 or if a dose of the precursor by itself still deposits over a quarter as much after 200 to 1,900 s of it, on the shared steps, which lack any traps or routes that this cycle's add. That deposit may then still be changing, by tenfold or more. What one reactant deposits otherwise is named at about that share, and etching is a net loss of the metal. Such rates assume an endless supply of gas. Self-limited growth needn't be saturated, since the cycle may clear the residues that stop a reactant by itself. A window is where growth is self-limited, the metal's share of the deposit is within 9 at.% of the film's, the precursor doesn't go on depositing with its residues, and no foreign solid is named. One is named only if it's favoured at the end of every dose (in unlimited growth, of the precursor's), among the elements and the incomplete set of compounds, nearly all binary, that were calculated. The face also has to hold over one atom a nm² of each of its foreign elements, even if only in whole ligands, so a solid may be favoured within a window too. Of several, the one that gains most for each of its atoms is named, though another may be more stable. All four functionals put every checked deposition from a halide, a carbonyl or RuO4 too far uphill, by about half of its enthalpy's mean size, so a lack of growth, or etching, may be false even where they agree.", "doubt": "As the precursor lands, a ligand already lets go of much of its hold on the metal, so its binding includes that, and its first barriers aren't those of the whole molecule. Whether a search finds such a form is partly chance, and can make similar precursors' binding differ by over 2 eV. The precursor's carbon has no sink in the model's main runs, so any that stays shuts the face, and limits the growth by assumption. A lack of deposition by the precursor alone, or a window's upper end, is therefore no sign that it's stable. In the other limit, if its carbon can also become graphite with no barrier, which may be too easy, the precursor alone first goes on depositing at 175 °C in rev-vdW-DF2. Only bare C atoms and chains become graphite, so any other fragments can jam the face, and delay that by over 100 K.", "rev-vdW-DF2": {"outcomes": {"50 to 75 °C": "no growth of Ru, with solid C favoured", "100 to 150 °C": "no growth of Ru, with solid Al2O3 favoured", "175 to 500 °C": "no growth of Ru, with solid C favoured"}, "°C": [100, 150, 200, 250, 300, 350, 400], "Ru in a cycle": [0, 0, 0, 0, 0, 0, 0], "Ru from the precursor alone, with no sink for its carbon": [0, 0.0075, 0.0053, 0, 0, 0, 0], "Ru from the precursor alone, if its residues can form solids, and its carbon graphite, with no barrier": [0, 0.069, 2.0, 38, 460, 3300, 20000], "C left in broken ligands by its first dose": [8.0, 9.6, 17, 16, 14]}, "r²SCAN+rVV10": {"outcomes": {"50 to 75 °C": "no growth of Ru, with solid C favoured", "100 to 200 °C": "no growth of Ru, with solid Al2O3 favoured", "225 to 525 °C": "no growth of Ru, with solid C favoured"}, "°C": [100, 150, 200, 250, 300, 350, 400], "Ru in a cycle": [0, 0, 0, 0, 0, 0, 0], "Ru from the precursor alone, with no sink for its carbon": [0, 0, 0, 0, 0, 0, 0], "Ru from the precursor alone, if its residues can form solids, and its carbon graphite, with no barrier": [0, 0.0056, 0.33, 5.3, 81, 720, 4800], "C left in broken ligands by its first dose": [6.1, 9.1, 11, 17, 14, 16]}, "optB88-vdW": {"outcomes": {"50 to 75 °C": "no growth of Ru, with solid C favoured", "100 to 175 °C": "no growth of Ru, with solid Al2O3 favoured", "200 to 500 °C": "no growth of Ru, with solid C favoured"}, "°C": [100, 150, 200, 250, 300, 350, 400], "Ru in a cycle": [0, 0, 0, 0, 0, 0, 0], "Ru from the precursor alone, with no sink for its carbon": [0, 0, 0.0063, 0, 0, 0, 0], "Ru from the precursor alone, if its residues can form solids, and its carbon graphite, with no barrier": [0, 0.14, 2.0, 29, 380, 1600, 7700], "C left in broken ligands by its first dose": [8.0, 10, 17, 16, 16], "at_400_°C_where_the_cycles_give_no_growth": {"left_on_each_nm2": {"CHCC*": 5.0, "C2*": 0.43}}}, "RPBE": {"outcomes": {"50 to 75 °C": "no growth of Ru, with solid Al2O3 favoured", "100 to 475 °C": "no growth of Ru, with solid C favoured", "500 to 525 °C": "no growth of Ru, with solid C favoured; the co-reactant by itself, from the clean face, goes on depositing its own metal", "550 to 650 °C": "the cycles deposit an excess of the co-reactant's metal, with solid C favoured; the co-reactant by itself, from the clean face, goes on depositing its own metal"}, "°C": [100, 150, 200, 250, 300, 350, 400], "Ru in a cycle": [0, 0, 0, 0, 0, 0, 0], "Ru from the precursor alone, with no sink for its carbon": [0, 0, 0, 0, 0, 0, 0], "Ru from the precursor alone, if its residues can form solids, and its carbon graphite, with no barrier": [0, 0, 0, 0, 0, 0, 0], "C left in broken ligands by its first dose": [2.5, 1.2, 1.2, 1.2, 1.2, 1.1], "at_400_°C_where_the_cycles_give_no_growth": {"left_on_each_nm2": {"Al(CH3)*": 6.5, "C2*": 0.47}}}, "rev-vdW-DF2, if every adsorbate crowds every other": {"50 to 75 °C": "no growth of Ru, with solid C favoured", "100 °C": "no growth of Ru, with solid Al2O3 favoured", "125 °C": "no growth of Ru, with solid C favoured", "150 °C": "no growth of Ru, with solid Al2O3 favoured", "175 to 650 °C": "no growth of Ru, with solid C favoured"}}, "one_simulated_cycle": {"about": "Cycle 100 of rev-vdW-DF2's simulation at 400 °C, on each nm². Only the largest amounts are given.", "doses": [{"dose": "Ru(acac)3", "gases_given_off_less_taken_up": {}, "left_after_its_purge": {"Al*": 15, "Al(CH3)*": 8.7, "CHCC*": 4.8, "C2*": 0.65}}, {"dose": "Al(CH3)3", "gases_given_off_less_taken_up": {}, "left_after_its_purge": {"Al*": 15, "Al(CH3)*": 8.7, "CHCC*": 4.8, "C2*": 0.65}}]}, "simulated_window_up_to_400_°C": {"rev-vdW-DF2": "none", "r²SCAN+rVV10": "none", "optB88-vdW": "none", "RPBE": "none", "agreement": "No functional has one.", "rev-vdW-DF2, if every adsorbate crowds every other": "none"}}